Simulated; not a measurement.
{"formula": "La3RhIn3Ge2", "space_group": "P-62m", "property": "relaxed structure and formation energy", "method": {"name": "r²SCAN", "program": "dft", "known_error": "On alloys and other crystals with few anions or none in our tests, it missed measured formation enthalpies by 0.05 eV per atom and volumes by 1.5% on average. Its competing phases and elements may have used any of our builds. Put on one zero, their energies agreed within 0.13 meV per atom in nine of ten, but about one magnetic run in fifty ended in another state."}, "notes": ["A learned potential took the relaxation's first steps, and DFT finished it. No distortion of lower symmetry was looked for, except any that an order of spins or orbitals brings, so the crystal may be unstable against one.", "The hull is built from a list of measured and predicted phases of these elements, in the same method. Most of those were relaxed by a learned potential and then loosely by DFT, which in a few left the potential's cell as it was.", "In our tests the cohesive energies of 22 transition metals missed by 0.4 eV per atom on average, and a compound carries its elements' errors in proportion.", "The states at the Fermi level are averaged over about 0.1 eV.", "The formation energy is relative to double hcp La, fcc Rh, tetragonal In and diamond Ge.", "Our list of phases has no other structure of this formula, so none was compared."], "structure": {"cell": {"a": 7.539, "c": 4.501}, "sites": [["La", "3f", 0.4048, 0, 0], ["Rh", "1a", 0, 0, 0], ["In", "3g", 0.7649, 0, 0.5], ["Ge", "2d", "1/3", "2/3", 0.5]], "relaxed_in": "r²SCAN", "before_relaxation": {"source": "a calculated one from the Alexandria database", "space_group": "P-62m", "cell": {"a": 7.574, "c": 4.501}, "sites": [["La", "3f", 0.4047, 0, 0], ["Rh", "1a", 0, 0, 0], ["In", "3g", 0.7632, 0, 0.5], ["Ge", "2d", "1/3", "2/3", 0.5]]}}, "values": {"formation_energy_eV_per_atom": -0.853, "energy_above_hull_meV_per_atom": 0, "cohesive_energy_eV_per_atom": 4.43, "band_gap_eV": 0.0, "states_at_fermi_level_per_eV_per_atom": 0.34, "unenhanced_sommerfeld_coefficient_mJ_per_K2_per_mol_of_atoms": 0.81, "density_g_per_cm3": 7.56, "volume_Å3_per_atom": 24.62, "magnetic_order": "none", "dimensions_of_bonding": 3, "is_polar": false, "nearest_neighbours_Å": {"Rh–In": 2.86, "In–Ge": 2.95, "La–Rh": 3.05}, "neighbours": {"La": "1 Rh at 3.05 Å, 4 Ge at 3.21 Å, 6 In (4 at 3.48 and 2 at 3.53 Å) and 4 La at 3.97 Å", "Rh": "6 In at 2.86 Å and 3 La at 3.05 Å", "In": "2 Rh at 2.86 Å, 2 Ge at 2.95 Å, 2 In at 3.07 Å and 6 La (4 at 3.48 and 2 at 3.53 Å)", "Ge": "3 In at 2.95 Å and 6 La at 3.21 Å"}, "lowest_mixture_of_other_formulas": [{"formula": "La2RhGe3", "space_group": "P6/mmm", "share_of_atoms": 0.389, "formation_energy_eV_per_atom": -0.969, "structure_is_by_analogy": true}, {"formula": "LaIn2", "space_group": "Imma", "share_of_atoms": 0.361, "formation_energy_eV_per_atom": -0.67, "structure_is_from": "the Materials Project"}, {"formula": "LaRhIn2", "space_group": "Cmcm", "share_of_atoms": 0.185, "formation_energy_eV_per_atom": -0.772, "structure_is_from": "the Materials Project"}, {"formula": "La4Ge3", "space_group": "I-43d", "share_of_atoms": 0.065, "formation_energy_eV_per_atom": -0.974, "structure_is_by_analogy": true}], "energy_above_that_mixture_meV_per_atom": -27}, "notes_on_the_results": {"notes": ["The relaxed crystal is itself among the listed phases, one from OQMD.", "No lower state came from starting with parallel or opposed spins. The first, coarse run had moments, which died in the relaxation."]}, "run_times": {"relaxation_and_ground_state": ["The learned potential PET-MAD, first guess at the structure, which DFT may not use (9 atoms): 13 s on 4 vCPUs (AMD EPYC).", "r²SCAN single point, 8 runs: from 12 s (9 atoms, 200 k-points, light settings) to 31 s (18 atoms, 100 k-points, spin-polarised, light settings) on 4 vCPUs (AMD EPYC), summing to 2.8 min.", "r²SCAN single point, 2 runs (18 atoms, 144 k-points, spin-polarised, light settings): 20 to 24 s each on 16 vCPUs (AMD EPYC).", "r²SCAN relaxation, 2 runs (9 atoms, 200 k-points, spin-polarised, 5 steps): 14 to 18 s each on 16 vCPUs (AMD EPYC).", "r²SCAN single point with band energies (9 atoms, 243 k-points, bands at 116 k-points): 15 s on 16 vCPUs (AMD EPYC).", "Together these used 36 vCPU-minutes."]}}